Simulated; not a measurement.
{"formula": "Mg3BiSb", "space_group": "P3m1", "property": "orbital make-up of the electronic states", "method": {"name": "r²SCAN+rVV10, with Löwdin's projections of the states", "program": "our DFT code", "known_error": "In our tests on 61 crystals, our DFT code and VASP agreed within 0.05 eV on a centre and 1 point on a share nine times in ten, but another choice of orbitals often changes a share by 10 to 60% of itself, and typically moves a centre by 0.1 eV, or by 0.3 for an early metal's d and 0.7 for a metal's p."}, "notes": ["Our DFT code projects the states on free atoms' orbitals, made orthogonal by Löwdin's method, and our own script averages over energy, so counts and shares are approximate.", "A shell's centre is the mean energy of the middle 80% of its filled states, over all its element's atoms, and its marks are the means around their 10% and 90% points. Its count includes its share of the bonds, so a formally empty shell has one too.", "Energies are from the valence-band top, and states are counted down to −17 eV. A shell may have gaps between its marks, so its centre is a mean and needn't be a level. Weight in a distant band can pull a mark far out, and the centre too.", "The shares of the highest filled and the lowest empty state are means over any states that are degenerate with them. Those within 0.3 eV can differ, since a flatter band nearby can outweigh that state.", "These states are calculated without spin–orbit coupling, which would split Bi 6p and Sb 5p, and could mix or swap the make-up of the band edges.", "The remaining notes are on the crystal's structure and ground state.", "The ground state's two gaps alone don't show whether spin–orbit coupling has inverted the bands.", "Without spin–orbit coupling, the gap in r²SCAN+rVV10 of a compound of Pb, Bi or Po can be far wider than the real one, as it is in PbTe and Bi₂Te₃.", "With spin–orbit coupling a gap in r²SCAN+rVV10 is usually too narrow, unless the bands are inverted, so it needn't be nearer the real one than the gap without."], "caution": "Some of these results are doubtful; see the notes after them.", "values": {"filled_shells": {"Bi 6s": {"electrons_per_atom": 1.9, "centre_eV": -10.96, "lower_mark_eV": -11.4, "upper_mark_eV": -8.4}, "Bi 6p": {"electrons_per_atom": 4.9, "centre_eV": -2.37, "lower_mark_eV": -4.4, "upper_mark_eV": -0.9}, "Sb 5s": {"electrons_per_atom": 1.8, "centre_eV": -9.54, "lower_mark_eV": -9.9, "upper_mark_eV": -6.7}, "Sb 5p": {"electrons_per_atom": 4.9, "centre_eV": -2.62, "lower_mark_eV": -4.5, "upper_mark_eV": -1.1}}, "shares_within_0.3_eV_of_the_valence_band_top_percent": {"Bi 6p": 49, "Sb 5p": 45, "Sb 5s": 1, "the rest": 5}, "shares_within_0.3_eV_of_the_conduction_band_bottom_percent": {"Bi 6p": 5, "Sb 5p": 4, "Sb 5s": 3, "Bi 6s": 2, "the rest": 86}, "shares_of_the_highest_filled_state_percent": {"Sb 5p": 49, "Bi 6p": 45, "Bi 6s": 2, "the rest": 4}, "shares_of_the_lowest_empty_state_percent": {"Sb 5s": 4, "Bi 6s": 3, "Bi 6p": 2, "Sb 5p": 1, "the rest": 90}}, "structure": {"cell": {"a": 4.599, "c": 7.295}, "sites": [["Mg", "1a", 0, 0, 0], ["Mg", "1b", "1/3", "2/3", 0.2624], ["Mg", "1c", "2/3", "1/3", 0.6403], ["Bi", "1a", 0, 0, 0.412], ["Sb", "1b", "1/3", "2/3", 0.8627]], "relaxed_in": "r²SCAN+rVV10", "starting_structure": "a calculated one from the Materials Project"}, "ground_state": {"method": "r²SCAN+rVV10", "program": "our DFT code", "energy_above_hull_meV_per_atom": 6, "magnetic_order": "none"}, "notes_on_the_results": {"notes": ["The rest of the states lies in shells that aren't named, such as most elements' outer s, or in no orbital, as between the atoms. At the conduction-band bottom it is so large that the named shells are a poor description. Most metals' empty p shells aren't projected on, so their neighbours' counts and shares take in part of that weight."]}, "run_times": {"this_property": ["Our DFT code, r²SCAN+rVV10 single point with density of states (5 atoms, 256 k-points, 1,568-point k-mesh for the density of states): 12 s on 16 vCPUs (AMD EPYC)."]}}